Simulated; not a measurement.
{"formula": "CrVO3", "space_group": "P1", "property": "electric field gradients and quadrupole couplings", "method": {"name": "r²SCAN+U (U = 1 eV on Cr and 1 eV on V)", "program": "dft", "known_error": "In our tests on 74 crystals, none a known magnet or with a U, 83 quadrupole couplings lay typically 10% from the measured ones, but small ones can be far off, and in four salts with nearly degenerate d orbitals Fe's Mössbauer splittings were mostly 1.6 to 3 times too large."}, "notes": ["The gradients are for atoms at rest. Vzz is the tensor's principal value of largest size. A coupling is the size of eQVzz/h, for the isotope's tabulated quadrupole moment Q (Stone, IAEA, INDC(NDS)-0833, 2021). A site's number counts its element's sites in the structure's order.", "The gradients are those of the magnetic state, whose order, uneven filling of the orbitals or slight distortion can give a site a gradient or an asymmetry that the structure's symmetry forbids. Where it makes a site's atoms differ, the largest is given. An NQR line leaves out the hyperfine field of that order, which would split it.", "The remaining notes are on the crystal's structure and ground state.", "In our tests on oxides, the gap in r²SCAN with a U missed measured ones by 0.5 eV on average, and was about as often too wide as too narrow.", "r²SCAN+U can choose the wrong magnetic order, or give one to a crystal that really has none."], "caution": "Some of these results are doubtful; see the notes after them.", "structure": {"cell": {"a": 5.008, "b": 5.411, "c": 8.637, "alpha": 74.75, "beta": 89.98, "gamma": 62.7}, "sites": [["Cr", "1a", 0, 0, 0], ["Cr", "1a", 0.0432, 0.9187, 0.3503], ["Cr", "1a", 0.5005, 0.0025, 0.5023], ["Cr", "1a", 0.7907, 0.4171, 0.6002], ["V", "1a", 0.2412, 0.5086, 0.75], ["V", "1a", 0.2994, 0.4049, 0.1015], ["V", "1a", 0.5414, 0.9097, 0.8513], ["V", "1a", 0.7507, 0.5101, 0.253], ["O", "1a", 0.0519, 0.2054, 0.148], ["O", "1a", 0.0526, 0.2071, 0.4557], ["O", "1a", 0.0799, 0.21, 0.7998], ["O", "1a", 0.4517, 0.7113, 0.0506], ["O", "1a", 0.4894, 0.7129, 0.3989], ["O", "1a", 0.4981, 0.7123, 0.7024], ["O", "1a", 0.5482, 0.2104, 0.649], ["O", "1a", 0.5524, 0.2069, 0.952], ["O", "1a", 0.5953, 0.2071, 0.3025], ["O", "1a", 0.9513, 0.7108, 0.5489], ["O", "1a", 1.0004, 0.7037, 0.8997], ["O", "1a", 0.9956, 0.7105, 0.2048]], "relaxed_in": "r²SCAN+U (U = 1 eV on Cr and 1 eV on V)", "starting_structure": "a calculated one from the Materials Project"}, "values": {"sites": {"Cr1": {"Vzz_1e21_V_per_m2": -0.51, "asymmetry": 0.96, "isotope": "53Cr", "quadrupole_coupling_size_MHz": 1.83, "highest_NQR_line_MHz": 1.05}, "Cr2": {"Vzz_1e21_V_per_m2": 0.27, "asymmetry": 0.67, "isotope": "53Cr", "quadrupole_coupling_size_MHz": 0.969, "highest_NQR_line_MHz": 0.52}, "Cr3": {"Vzz_1e21_V_per_m2": 0.69, "asymmetry": 0.76, "isotope": "53Cr", "quadrupole_coupling_size_MHz": 2.5, "highest_NQR_line_MHz": 1.36}, "Cr4": {"Vzz_1e21_V_per_m2": -0.66, "asymmetry": 0.89, "isotope": "53Cr", "quadrupole_coupling_size_MHz": 2.4, "highest_NQR_line_MHz": 1.35}, "V1": {"Vzz_1e21_V_per_m2": -7.68, "asymmetry": 0.61, "Vzz_axis": "at 77° to its shortest bond (to O)", "isotope": "51V", "quadrupole_coupling_size_MHz": 9.66, "highest_NQR_line_MHz": 1.99}, "V2": {"Vzz_1e21_V_per_m2": 7.63, "asymmetry": 0.31, "Vzz_axis": "at 59° to its shortest bond (to O)", "isotope": "51V", "quadrupole_coupling_size_MHz": 9.59, "highest_NQR_line_MHz": 2.04}, "V3": {"Vzz_1e21_V_per_m2": -8.33, "asymmetry": 0.25, "Vzz_axis": "towards a neighbouring O", "isotope": "51V", "quadrupole_coupling_size_MHz": 10.5, "highest_NQR_line_MHz": 2.23}, "V4": {"Vzz_1e21_V_per_m2": 7.53, "asymmetry": 0.63, "Vzz_axis": "at 57° to its shortest bond (to O)", "isotope": "51V", "quadrupole_coupling_size_MHz": 9.46, "highest_NQR_line_MHz": 1.94}, "O1": {"Vzz_1e21_V_per_m2": -3.84, "asymmetry": 0.3, "isotope": "17O", "quadrupole_coupling_size_MHz": 2.38, "highest_NQR_line_MHz": 0.701}, "O2": {"Vzz_1e21_V_per_m2": -4.17, "asymmetry": 0.44, "isotope": "17O", "quadrupole_coupling_size_MHz": 2.58, "highest_NQR_line_MHz": 0.747}, "O3": {"Vzz_1e21_V_per_m2": -4.18, "asymmetry": 0.69, "isotope": "17O", "quadrupole_coupling_size_MHz": 2.59, "highest_NQR_line_MHz": 0.722}, "O4": {"Vzz_1e21_V_per_m2": -3.14, "asymmetry": 0.43, "isotope": "17O", "quadrupole_coupling_size_MHz": 1.94, "highest_NQR_line_MHz": 0.563}, "O5": {"Vzz_1e21_V_per_m2": -3.45, "asymmetry": 0.54, "isotope": "17O", "quadrupole_coupling_size_MHz": 2.13, "highest_NQR_line_MHz": 0.609}, "O6": {"Vzz_1e21_V_per_m2": -4.19, "asymmetry": 0.44, "isotope": "17O", "quadrupole_coupling_size_MHz": 2.59, "highest_NQR_line_MHz": 0.751}, "O7": {"Vzz_1e21_V_per_m2": -4.4, "asymmetry": 0.29, "isotope": "17O", "quadrupole_coupling_size_MHz": 2.72, "highest_NQR_line_MHz": 0.804}, "O8": {"Vzz_1e21_V_per_m2": -3.79, "asymmetry": 0.27, "isotope": "17O", "quadrupole_coupling_size_MHz": 2.35, "highest_NQR_line_MHz": 0.695}, "O9": {"Vzz_1e21_V_per_m2": -4.14, "asymmetry": 0.12, "isotope": "17O", "quadrupole_coupling_size_MHz": 2.57, "highest_NQR_line_MHz": 0.767}, "O10": {"Vzz_1e21_V_per_m2": -3.36, "asymmetry": 0.45, "isotope": "17O", "quadrupole_coupling_size_MHz": 2.08, "highest_NQR_line_MHz": 0.601}, "O11": {"Vzz_1e21_V_per_m2": -3.93, "asymmetry": 0.37, "isotope": "17O", "quadrupole_coupling_size_MHz": 2.43, "highest_NQR_line_MHz": 0.712}, "O12": {"Vzz_1e21_V_per_m2": -3.62, "asymmetry": 0.37, "isotope": "17O", "quadrupole_coupling_size_MHz": 2.24, "highest_NQR_line_MHz": 0.655}}}, "ground_state": {"method": "r²SCAN+U", "program": "dft", "energy_above_hull_meV_per_atom": 7, "magnetic_order": "ferrimagnetic", "kind_of_order_is_decided_in_this_method": false}, "notes_on_the_results": {"notes": ["By Löwdin's projections, V1's d orbitals hold 3.28 electrons, and dxy + dx²−y² − (dxz + dyz)/2 − dz² is −0.57, with z along the axis of Vzz; V2's d orbitals hold 3.28 electrons, and dxy + dx²−y² − (dxz + dyz)/2 − dz² is +0.46, with z along the axis of Vzz; V3's d orbitals hold 3.29 electrons, and dxy + dx²−y² − (dxz + dyz)/2 − dz² is −0.66, with z along the axis of Vzz. These counts move charge from anions to cations, so they compare only between sites with like neighbours, and to about 0.03 electron. A positive imbalance makes Vzz more positive, but uneven p orbitals, which aren't counted, often outweigh it.", "Where the asymmetry is near 1, Vzz's sign and axis say little.", "The remaining notes are on the crystal's structure and ground state.", "The magnetic order is undecided, since the lowest states are too close to rank with confidence.", "The gap depends on the order: in r²SCAN+U and on the same k-points, another state, with opposed spins and no net moment, has a gap that is 0.31 eV wider.", "The electrons with a U may settle in several states, and this is the lowest that a search found in this cell."]}, "run_times": {"this_property": ["r²SCAN+U single point with electric field gradients (20 atoms, 224 k-points, spin-polarised): 76 s on 16 vCPUs (AMD EPYC).", "r²SCAN+U single point (20 atoms, 224 k-points, spin-polarised): 73 s on 16 vCPUs (AMD EPYC).", "Together these used 40 vCPU-minutes."]}}